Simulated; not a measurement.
{"formula": "Be3N2", "space_group": "Ia-3", "property": "surface energy and band edges", "of": {"face": "(1 1 0)", "terminations": ["Be2N, with Be2N2 at 0.15 Å beneath it as cut", "Be6N4, with Be2N at 1.28 Å beneath it as cut"]}, "method": {"name": "r²SCAN on a slab, with HSE06 for the band edges that are marked so", "program": "dft", "known_error": "In our tests on ten faces, ionisation energies were on average 0.4 eV off in HSE06 and 0.8 in r²SCAN, and up to 1.1 and 1.7 too low (MgO), and seven faces' affinities 0.3 and 0.4 eV off on average, and up to 0.9 and 1.2; the surface energy is untested."}, "notes": ["The band edges are the crystal's own, and leave out the face's states in the gap, which either side may hold.", "The cut breaks 25.8 Be–N (1.70 to 1.79 Å) bonds per nm², for the two new faces together.", "The slab's two sides differ, so its energy and stress are their means, and any pair of numbers is in the order of the terminations.", "The slab is bare and stoichiometric. A learned potential (PET-OMat) chose its cut and starting positions, from which r²SCAN relaxed it, with its middle held. A reconstruction may have been missed.", "The remaining notes are on the crystal's structure and ground state.", "The gap in r²SCAN is typically 20 to 30% too narrow, by our tests."], "structure": {"cell": {"a": 8.114}, "sites": [["Be", "48e", 0.1043, 0.1361, 0.6302], ["N", "8a", 0, 0, 0], ["N", "24d", 0.271, 0, 0.25]], "relaxed_in": "r²SCAN", "starting_structure": "a measured one from the Crystallography Open Database", "slab": {"atoms": 120, "thickness_A": 17.2, "surface_cell": {"a": 7.03, "b": 7.03, "gamma": 109.5}}}, "values": {"mean_surface_energy_J_per_m2": 1.97, "ionisation_energy_eV": [5.37, 5.36], "electron_affinity_eV": [1.39, 1.37], "ionisation_energy_hse06_eV": [5.86, 5.86], "electron_affinity_hse06_eV": [1.3, 1.29], "empty_surface_states_below_conduction_bottom_eV": 0.2, "mean_tensile_surface_stress_averaged_over_directions_N_per_m": 0.9, "outer_atoms_move_out_from_slab_middle_A": [{"Be": -0.15, "N": -0.06}, {"N": 0.0, "Be": {"least": -0.23, "greatest": 0.37}}]}, "ground_state": {"method": "r²SCAN", "program": "dft", "energy_above_hull_meV_per_atom": 0, "magnetic_order": "none"}, "run_times": {"this_property": ["The learned potential PET-OMat, first guess at the structure, which DFT may not use (40 atoms): 13 s on 4 vCPUs (AMD EPYC).", "The learned potential PET-OMat, screening and relaxations of candidate slabs, 3 runs: from 1.8 min (at most 128 atoms, 1 face) to 7.2 min (at most 200 atoms, 5 faces) on 16 vCPUs (AMD EPYC), summing to 12 min.", "r²SCAN relaxation in a fixed cell, 4 runs (cell with vacuum): from 19 s (80 atoms, 9 k-points, 4 steps) to 66 s (320 atoms, 4 k-points, 6 steps) on 16 vCPUs (AMD EPYC), summing to 2.9 min.", "r²SCAN single point, 8 runs: from 10 s (40 atoms, 44 k-points) to 48 s (320 atoms, 4 k-points, cell with vacuum) on 16 vCPUs (AMD EPYC), summing to 3.0 min.", "r²SCAN single point (40 atoms, 45 k-points): 13 s on 4 vCPUs (AMD EPYC).", "r²SCAN single point with band energies, 2 runs (cell with vacuum): 59 s (120 atoms, 9 k-points, bands at 20 k-points) and 82 s (320 atoms, 4 k-points, bands at 6 k-points) on 16 vCPUs (AMD EPYC).", "r²SCAN single point with band energies (40 atoms, 3×3×3 k-mesh, bands at 1 k-point): 5 s on 4 vCPUs (AMD EPYC).", "HSE06 single point, 3 runs: from 9 s (40 atoms, 3×3×3 k-mesh) to 1.8 min (200 atoms, 4 k-points, cell with vacuum) on 16 vCPUs (AMD EPYC), summing to 2.3 min.", "Together these used 5.9 vCPU-hours.", "These runs were for 2 cuts of its faces together."]}}